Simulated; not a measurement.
{"formula": "IrB3", "space_group": "P6_3/mmc", "property": "relaxed structure and formation energy", "method": {"name": "r²SCAN", "program": "dft", "known_error": "On alloys and other crystals with few anions or none in our tests, it missed measured formation enthalpies by 0.05 eV per atom and volumes by 1.5% on average. Its competing phases and elements may have used one too. Put on one zero, their energies agreed within 0.13 meV per atom in nine of ten, but about one magnetic run in fifty ended in another state."}, "notes": ["A learned potential took the relaxation's first steps, and DFT finished it. No distortion of lower symmetry was looked for, except any that an order of spins or orbitals brings, so the crystal may be unstable against one.", "The values with spin–orbit coupling rest on a further run, with no atom moved. All the others leave it out.", "The hull is built from a list of measured and predicted phases of these elements, in the same method. Most of those were relaxed by a learned potential and then loosely by DFT, which in a few left the potential's cell as it was.", "In our tests the cohesive energies of 22 transition metals missed by 0.4 eV per atom on average, and a compound carries its elements' errors in proportion.", "The states at the Fermi level are averaged over about 0.1 eV.", "A label such as B1 counts that element's sites, in the structure's order.", "The formation energy is relative to fcc Ir and α-rhombohedral B.", "Our list of phases has no other structure of this formula, so none was compared."], "values": {"formation_energy_eV_per_atom": -0.024, "energy_above_hull_meV_per_atom": 110, "cohesive_energy_eV_per_atom": 6.45, "band_gap_eV": 0.0, "states_at_fermi_level_per_eV_per_atom": 0.41, "unenhanced_sommerfeld_coefficient_mJ_per_K2_per_mol_of_atoms": 0.98, "density_g_per_cm3": 10.93, "volume_Å3_per_atom": 8.53, "magnetic_order": "none", "formation_energy_with_spin_orbit_eV_per_atom": -0.02, "band_gap_with_spin_orbit_eV": 0.0, "states_at_fermi_level_with_spin_orbit_per_eV_per_atom": 0.41, "dimensions_of_bonding": 3, "is_polar": false, "nearest_neighbours_Å": {"B–B": 1.59, "Ir–B": 2.26}, "neighbours": {"Ir": "8 B (6 at 2.26 and 2 at 2.29 Å) and 6 Ir at 2.93 Å", "B1": "6 B at 1.87 Å and 2 Ir at 2.29 Å", "B2": "4 B (1 at 1.59 and 3 at 1.87 Å) and 3 Ir at 2.26 Å"}, "lowest_mixture_of_other_formulas": [{"formula": "Ir4B5", "space_group": "P2_1/m", "share_of_atoms": 0.562, "formation_energy_eV_per_atom": -0.238, "structure_is_from": "our own calculations"}, {"formula": "B", "share_of_atoms": 0.438}], "energy_above_that_mixture_meV_per_atom": 110}, "structure": {"cell": {"a": 2.93, "c": 9.179}, "sites": [["Ir", "2a", 0, 0, 0], ["B", "2b", 0, 0, 0.25], ["B", "4f", "1/3", "2/3", 0.1636]], "relaxed_in": "r²SCAN", "before_relaxation": {"source": "a calculated one from the Open Quantum Materials Database", "space_group": "P6_3/mmc", "cell": {"a": 2.927, "c": 9.269}, "sites": [["Ir", "2a", 0, 0, 0], ["B", "2b", 0, 0, 0.25], ["B", "4f", "1/3", "2/3", 0.1643]]}}, "notes_on_the_results": {"notes": ["No lower state came from starting with parallel or opposed spins."]}, "run_times": {"relaxation_and_ground_state": ["The learned potential PET-MAD, first guess at the structure, which DFT may not use (8 atoms): 11 s on 4 vCPUs (Intel Xeon).", "r²SCAN single point, 7 runs: from 3 s (8 atoms, 576 k-points, light settings) to 24 s (16 atoms, 288 k-points, spin-polarised, light settings) on 4 vCPUs, summing to 68 s.", "r²SCAN single point, 2 runs (16 atoms, 288 k-points, spin-polarised, light settings): 4 to 7 s each on 16 vCPUs.", "r²SCAN relaxation, 2 runs (8 atoms): 9 s (1,734 k-points, 5 steps) and 18 s (676 k-points, 7 steps) on 4 vCPUs.", "r²SCAN single point with band energies (8 atoms, 845 k-points, bands at 226 k-points): 7 s on 4 vCPUs (Intel Xeon 6975P-C).", "r²SCAN single point with density of states (8 atoms, 400 k-points, 3,200-point k-mesh for the density of states): 11 s on 4 vCPUs (Intel Xeon Platinum 8259CL).", "r²SCAN+SOC single point with density of states (8 atoms, 400 k-points, 3,200-point k-mesh for the density of states): 19 s on 4 vCPUs (Intel Xeon 6975P-C).", "Together these used 12 vCPU-minutes."]}}